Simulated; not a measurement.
{"series": "Dopants on 6.25% of the Al sites of AlP (1.5×10²¹ cm⁻³)", "what_changes": "the dopant", "about": "These values are gathered from the members' own records, and the series may have further members that aren't given here. A pair of members is compared in the methods that have both. The methods disagree on it if two put it in opposite orders, each by more than any stated margin, and it's otherwise too close to tell if one is within that margin. Signs are counted likewise. A percentage is null where the mean size is within the margin. Agreement between methods doesn't show that they're right.", "quantities": [{"quantity": "free electrons for each dopant, with holes negative", "methods_and_checks": ["Plane-wave PAW calculations in VASP 6.6.1 (our patched build) of ordered supercells with the undoped lattice, on r²SCAN's structures (with rVV10 in a layered host), with no spin–orbit coupling. Our own script unfolds their bands onto the host's."], "agreement": {"margin": 0.15, "all methods": {"on_each_pair's_order": {"agree": 14, "disagree": 0, "too_close_to_tell": 7}}, "r²SCAN against HSE06": {"on_each_pair's_order": {"agree": 14, "disagree": 0, "too_close_to_tell": 7}, "mean_difference": 0.0, "mean_absolute_difference_as_percent_of_the_mean_size": 0.0}, "TASK against HSE06": {"on_each_pair's_order": {"agree": 14, "disagree": 0, "too_close_to_tell": 7}, "mean_difference": 0.0, "mean_absolute_difference_as_percent_of_the_mean_size": 0.0}, "LAK against HSE06": {"on_each_pair's_order": {"agree": 14, "disagree": 0, "too_close_to_tell": 7}, "mean_difference": 0.0, "mean_absolute_difference_as_percent_of_the_mean_size": 0.0}}}, {"quantity": "the change in the gap between the host's band edges, at the undoped lattice, in eV", "methods_and_checks": ["Plane-wave PAW calculations in VASP 6.6.1 (our patched build) of ordered supercells with the undoped lattice, on r²SCAN's structures (with rVV10 in a layered host), with no spin–orbit coupling. Our own script unfolds their bands onto the host's. None of these functionals has the carriers' dynamical screening, which narrows a real doped crystal's gap, and only the hybrid has part of their exchange. The gap's narrowing by carriers missed our check: for Si in β-Ga₂O₃ and Zn in GaAs, HSE06 gave only about 12% of that inferred from measurements, and the meta-GGAs about 5%. For 11 isovalent dopants in tetrahedral hosts and In₂O₃, HSE06's change of gap, with the lattice free, always had the measured sign, and a median error of 0.02 eV, or 18% (15 to 34% in the meta-GGAs). It missed our check on the differences between one host's dopants. The array's shape matters. For 147 dopants in two shapes of cell, scaled to one concentration, r²SCAN's change of gap differed by a median of 0.012 eV (28% of it), and for one in ten by over 0.04 eV, or more than its own size. The edges are the host's own, at Γ and at X, and each is the mean of any states that the dopant splits, at one k-point of the cell. Its own states, a split-off one or another valley may lie further into the gap."], "agreement": {"margin": 0.01, "all methods": {"on_each_pair's_order": {"agree": 15, "disagree": 5, "too_close_to_tell": 8}}, "r²SCAN against HSE06": {"on_each_pair's_order": {"agree": 17, "disagree": 2, "too_close_to_tell": 9}, "mean_difference": 0.0241, "mean_absolute_difference_as_percent_of_the_mean_size": 39.8}, "TASK against HSE06": {"on_each_pair's_order": {"agree": 18, "disagree": 2, "too_close_to_tell": 8}, "mean_difference": 0.0, "mean_absolute_difference_as_percent_of_the_mean_size": 26.8}, "LAK against HSE06": {"on_each_pair's_order": {"agree": 17, "disagree": 3, "too_close_to_tell": 8}, "mean_difference": 0.0121, "mean_absolute_difference_as_percent_of_the_mean_size": 29.6}}}, {"quantity": "the change in the gap once the lattice is free, in eV", "methods_and_checks": ["Plane-wave PAW calculations in VASP 6.6.1 (our patched build) of ordered supercells with the undoped lattice, on r²SCAN's structures (with rVV10 in a layered host), with no spin–orbit coupling. Our own script unfolds their bands onto the host's. None of these functionals has the carriers' dynamical screening, which narrows a real doped crystal's gap, and only the hybrid has part of their exchange. The gap's narrowing by carriers missed our check: for Si in β-Ga₂O₃ and Zn in GaAs, HSE06 gave only about 12% of that inferred from measurements, and the meta-GGAs about 5%. For 11 isovalent dopants in tetrahedral hosts and In₂O₃, HSE06's change of gap, with the lattice free, always had the measured sign, and a median error of 0.02 eV, or 18% (15 to 34% in the meta-GGAs). It missed our check on the differences between one host's dopants. The array's shape matters. For 147 dopants in two shapes of cell, scaled to one concentration, r²SCAN's change of gap differed by a median of 0.012 eV (28% of it), and for one in ten by over 0.04 eV, or more than its own size. The edges are the host's own, at Γ and at X, and each is the mean of any states that the dopant splits, at one k-point of the cell. Its own states, a split-off one or another valley may lie further into the gap. To that is added the undoped host's change of gap, in r²SCAN, under the strain that would free the doped cell."], "agreement": {"margin": 0.01, "all methods": {"on_each_pair's_order": {"agree": 20, "disagree": 3, "too_close_to_tell": 5}}, "r²SCAN against HSE06": {"on_each_pair's_order": {"agree": 22, "disagree": 0, "too_close_to_tell": 6}, "mean_difference": 0.024, "mean_absolute_difference_as_percent_of_the_mean_size": 35.7}, "TASK against HSE06": {"on_each_pair's_order": {"agree": 23, "disagree": 1, "too_close_to_tell": 4}, "mean_difference": 0.00025, "mean_absolute_difference_as_percent_of_the_mean_size": 24.1}, "LAK against HSE06": {"on_each_pair's_order": {"agree": 22, "disagree": 2, "too_close_to_tell": 4}, "mean_difference": 0.0121, "mean_absolute_difference_as_percent_of_the_mean_size": 27.0}}}, {"quantity": "the Fermi level's depth into the valence band, in eV", "methods_and_checks": ["Plane-wave PAW calculations in VASP 6.6.1 (our patched build) of ordered supercells with the undoped lattice, on r²SCAN's structures (with rVV10 in a layered host), with no spin–orbit coupling. Our own script unfolds their bands onto the host's. The rise of the absorption edge, or of the Fermi level over the valence edge, missed our check: for 10 donors in oxides and GaN, HSE06's was always above the measured one, by a median of 0.24 eV, or 82%, and the meta-GGAs' by 0.23 to 0.29 eV. It had the right order in 39 of the 41 pairs of one lab's samples that differ by over 0.05 eV. Between two shapes of cell, for 120 donors and acceptors in r²SCAN, the dopant's effect on the Fermi level differed by a median of 0.006 eV (2% of its depth), and for one in ten by over 0.04 eV (9%). Its effect on the mass differed by under 4% of the mass for nine in ten."], "agreement": {"margin": 0.03, "all methods": {"on_each_pair's_order": {"agree": 2, "disagree": 0, "too_close_to_tell": 4}}, "r²SCAN against HSE06": {"on_each_pair's_order": {"agree": 2, "disagree": 0, "too_close_to_tell": 4}, "mean_difference": -0.0105, "mean_absolute_difference_as_percent_of_the_mean_size": 5.7}, "TASK against HSE06": {"on_each_pair's_order": {"agree": 2, "disagree": 0, "too_close_to_tell": 4}, "mean_difference": -0.00875, "mean_absolute_difference_as_percent_of_the_mean_size": 4.7}, "LAK against HSE06": {"on_each_pair's_order": {"agree": 2, "disagree": 0, "too_close_to_tell": 4}, "mean_difference": -0.0145, "mean_absolute_difference_as_percent_of_the_mean_size": 7.9}}}, {"quantity": "the holes' optical mass, in free electron masses", "methods_and_checks": ["Plane-wave PAW calculations in VASP 6.6.1 (our patched build) of ordered supercells with the undoped lattice, on r²SCAN's structures (with rVV10 in a layered host), with no spin–orbit coupling. Our own script unfolds their bands onto the host's. The masses missed our check against measured plasma energies: for 10 pairs of host and dopant, HSE06's median error was 32%, and the meta-GGAs' 19 to 34%. In HSE06, Mo in In₂O₃ got no mass, and counts as a miss. P in Ge was within 1%, Sn in In₂O₃ about 10% too light, C in GaAs 45% too heavy, and Nb in SrTiO₃ 65% too light. Two labs' masses for Al in ZnO themselves differ by a factor of 1.8. Between two shapes of cell, for 120 donors and acceptors in r²SCAN, the dopant's effect on the Fermi level differed by a median of 0.006 eV (2% of its depth), and for one in ten by over 0.04 eV (9%). Its effect on the mass differed by under 4% of the mass for nine in ten."], "agreement": {"margin": 0.05, "all methods": {"on_each_pair's_order": {"agree": 2, "disagree": 0, "too_close_to_tell": 4}}, "r²SCAN against HSE06": {"on_each_pair's_order": {"agree": 2, "disagree": 0, "too_close_to_tell": 4}, "mean_difference": 0.039, "mean_absolute_difference_as_percent_of_the_mean_size": 6.0}, "TASK against HSE06": {"on_each_pair's_order": {"agree": 2, "disagree": 0, "too_close_to_tell": 4}, "mean_difference": 0.0277, "mean_absolute_difference_as_percent_of_the_mean_size": 4.3}, "LAK against HSE06": {"on_each_pair's_order": {"agree": 2, "disagree": 0, "too_close_to_tell": 4}, "mean_difference": 0.0717, "mean_absolute_difference_as_percent_of_the_mean_size": 11.1}}}, {"quantity": "the holes' optical mass over that of the undoped host's rigid bands with as many, less one, in %", "methods_and_checks": ["Plane-wave PAW calculations in VASP 6.6.1 (our patched build) of ordered supercells with the undoped lattice, on r²SCAN's structures (with rVV10 in a layered host), with no spin–orbit coupling. Our own script unfolds their bands onto the host's. Between two shapes of cell, for 120 donors and acceptors in r²SCAN, the dopant's effect on the Fermi level differed by a median of 0.006 eV (2% of its depth), and for one in ten by over 0.04 eV (9%). Its effect on the mass differed by under 4% of the mass for nine in ten."], "agreement": {"margin": 8.0, "all methods": {"on_each_pair's_order": {"agree": 2, "disagree": 0, "too_close_to_tell": 4}}, "r²SCAN against HSE06": {"on_each_pair's_order": {"agree": 2, "disagree": 0, "too_close_to_tell": 4}, "mean_difference": 1.5, "mean_absolute_difference_as_percent_of_the_mean_size": null}, "TASK against HSE06": {"on_each_pair's_order": {"agree": 2, "disagree": 0, "too_close_to_tell": 4}, "mean_difference": 2.0, "mean_absolute_difference_as_percent_of_the_mean_size": null}, "LAK against HSE06": {"on_each_pair's_order": {"agree": 2, "disagree": 0, "too_close_to_tell": 4}, "mean_difference": 2.5, "mean_absolute_difference_as_percent_of_the_mean_size": null}}}, {"quantity": "the lattice's mean linear strain over the dopants' density, in Å³", "methods_and_checks": ["r²SCAN in VASP 6.6.1 (our patched build): the stress of an ordered supercell, relaxed at the undoped lattice, over the host's stiffness. Against measured lattices, for 17 dopants in Si, Ge, diamond, GaAs, GaSb and two oxides, the median error in the strain over the dopants' density was 0.25 Å³, or 9%, with every sign right, which passed our check. In those oxides, Nb's in SrTiO₃ was 1% too large, and Sn's in In₂O₃ 37% too small. It has no layered host."]}, {"quantity": "the scattering potential for holes, in eV Å³", "methods_and_checks": ["Plane-wave PAW calculations in VASP 6.6.1 (our patched build) of ordered supercells with the undoped lattice, on r²SCAN's structures (with rVV10 in a layered host), with no spin–orbit coupling. Our own script unfolds their bands onto the host's. The array folds host states near the valence edge onto each other, and the dopant's self-consistent potential mixes them. The scattering potential is the root-mean-square matrix element between those that first become nearly level, about 0.16 eV from the edge and 0.81 Å⁻¹ apart, times the cell's volume. Where a second band is nearly level at the same wavevector, the mean includes the element with it too, which may be zero by symmetry. In the Born approximation the rate of scattering between them goes as its square. It isn't a mobility, and says nothing of scattering between other states. It's left out where the dopant mixes them strongly with further levels. It hasn't been checked against measurements."], "agreement": {"margin": 10.0, "all methods": {"on_each_pair's_order": {"agree": 5, "disagree": 0, "too_close_to_tell": 1}}, "r²SCAN against HSE06": {"on_each_pair's_order": {"agree": 5, "disagree": 0, "too_close_to_tell": 1}, "mean_difference": -4.25, "mean_absolute_difference_as_percent_of_the_mean_size": 5.4}, "TASK against HSE06": {"on_each_pair's_order": {"agree": 5, "disagree": 0, "too_close_to_tell": 1}, "mean_difference": 2.0, "mean_absolute_difference_as_percent_of_the_mean_size": 3.8}, "LAK against HSE06": {"on_each_pair's_order": {"agree": 5, "disagree": 0, "too_close_to_tell": 1}, "mean_difference": 1.5, "mean_absolute_difference_as_percent_of_the_mean_size": 2.6}}}, {"quantity": "the Fermi level's depth into the conduction band, in eV", "methods_and_checks": ["Plane-wave PAW calculations in VASP 6.6.1 (our patched build) of ordered supercells with the undoped lattice, on r²SCAN's structures (with rVV10 in a layered host), with no spin–orbit coupling. Our own script unfolds their bands onto the host's. The rise of the absorption edge, or of the Fermi level over the valence edge, missed our check: for 10 donors in oxides and GaN, HSE06's was always above the measured one, by a median of 0.24 eV, or 82%, and the meta-GGAs' by 0.23 to 0.29 eV. It had the right order in 39 of the 41 pairs of one lab's samples that differ by over 0.05 eV. Between two shapes of cell, for 120 donors and acceptors in r²SCAN, the dopant's effect on the Fermi level differed by a median of 0.006 eV (2% of its depth), and for one in ten by over 0.04 eV (9%). Its effect on the mass differed by under 4% of the mass for nine in ten."], "agreement": {"margin": 0.03, "all methods": {"on_each_pair's_order": {"agree": 0, "disagree": 0, "too_close_to_tell": 1}}, "r²SCAN against HSE06": {"on_each_pair's_order": {"agree": 0, "disagree": 0, "too_close_to_tell": 1}, "mean_difference": -0.0325, "mean_absolute_difference_as_percent_of_the_mean_size": 6.5}, "TASK against HSE06": {"on_each_pair's_order": {"agree": 0, "disagree": 0, "too_close_to_tell": 1}, "mean_difference": -0.0205, "mean_absolute_difference_as_percent_of_the_mean_size": 5.1}, "LAK against HSE06": {"on_each_pair's_order": {"agree": 0, "disagree": 0, "too_close_to_tell": 1}, "mean_difference": -0.083, "mean_absolute_difference_as_percent_of_the_mean_size": 16.7}}}, {"quantity": "the electrons' optical mass, in free electron masses", "methods_and_checks": ["Plane-wave PAW calculations in VASP 6.6.1 (our patched build) of ordered supercells with the undoped lattice, on r²SCAN's structures (with rVV10 in a layered host), with no spin–orbit coupling. Our own script unfolds their bands onto the host's. The masses missed our check against measured plasma energies: for 10 pairs of host and dopant, HSE06's median error was 32%, and the meta-GGAs' 19 to 34%. In HSE06, Mo in In₂O₃ got no mass, and counts as a miss. P in Ge was within 1%, Sn in In₂O₃ about 10% too light, C in GaAs 45% too heavy, and Nb in SrTiO₃ 65% too light. Two labs' masses for Al in ZnO themselves differ by a factor of 1.8. Between two shapes of cell, for 120 donors and acceptors in r²SCAN, the dopant's effect on the Fermi level differed by a median of 0.006 eV (2% of its depth), and for one in ten by over 0.04 eV (9%). Its effect on the mass differed by under 4% of the mass for nine in ten."], "agreement": {"margin": 0.04, "all methods": {"on_each_pair's_order": {"agree": 0, "disagree": 0, "too_close_to_tell": 1}}, "r²SCAN against HSE06": {"on_each_pair's_order": {"agree": 0, "disagree": 0, "too_close_to_tell": 1}, "mean_difference": 0.0315, "mean_absolute_difference_as_percent_of_the_mean_size": 6.8}, "TASK against HSE06": {"on_each_pair's_order": {"agree": 0, "disagree": 0, "too_close_to_tell": 1}, "mean_difference": 0.04, "mean_absolute_difference_as_percent_of_the_mean_size": 8.7}, "LAK against HSE06": {"on_each_pair's_order": {"agree": 0, "disagree": 0, "too_close_to_tell": 1}, "mean_difference": 0.07, "mean_absolute_difference_as_percent_of_the_mean_size": 15.2}}}, {"quantity": "the electrons' optical mass over that of the undoped host's rigid bands with as many, less one, in %", "methods_and_checks": ["Plane-wave PAW calculations in VASP 6.6.1 (our patched build) of ordered supercells with the undoped lattice, on r²SCAN's structures (with rVV10 in a layered host), with no spin–orbit coupling. Our own script unfolds their bands onto the host's. Between two shapes of cell, for 120 donors and acceptors in r²SCAN, the dopant's effect on the Fermi level differed by a median of 0.006 eV (2% of its depth), and for one in ten by over 0.04 eV (9%). Its effect on the mass differed by under 4% of the mass for nine in ten."], "agreement": {"margin": 8.0, "all methods": {"on_each_pair's_order": {"agree": 0, "disagree": 0, "too_close_to_tell": 1}}, "r²SCAN against HSE06": {"on_each_pair's_order": {"agree": 0, "disagree": 0, "too_close_to_tell": 1}, "mean_difference": 3.5, "mean_absolute_difference_as_percent_of_the_mean_size": null}, "TASK against HSE06": {"on_each_pair's_order": {"agree": 0, "disagree": 0, "too_close_to_tell": 1}, "mean_difference": 10.0, "mean_absolute_difference_as_percent_of_the_mean_size": null}, "LAK against HSE06": {"on_each_pair's_order": {"agree": 0, "disagree": 0, "too_close_to_tell": 1}, "mean_difference": 5.5, "mean_absolute_difference_as_percent_of_the_mean_size": null}}}]}